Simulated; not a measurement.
{"formula": "SrPdGa", "space_group": "P6_3/mmc", "property": "orbital make-up of the electronic states", "method": {"name": "r²SCAN, with Löwdin's projections of the states", "program": "our DFT code", "known_error": "In our tests on 61 crystals, our DFT code and VASP agreed within 0.05 eV on a centre and 1 point on a share nine times in ten, but another choice of orbitals often changes a share by 10 to 60% of itself, and typically moves a centre by 0.1 eV, or by 0.3 for an early metal's d and 0.7 for a metal's p."}, "notes": ["Our DFT code projects the states on free atoms' orbitals, made orthogonal by Löwdin's method, and our own script averages over energy, so counts and shares are approximate.", "A shell's centre is the mean energy of the middle 80% of its filled states, over all its element's atoms, and its marks are the means around their 10% and 90% points. Its count includes its share of the bonds, so a formally empty shell has one too.", "Energies are from the Fermi level, and states are counted down to −12 eV, or −17 for Ga 4s and Ga 4p. A shell may have gaps between its marks, so its centre is a mean and needn't be a level. Weight in a distant band can pull a mark far out, and the centre too.", "Densities of states are of both spins, and are converged to about 5%, except beside narrow peaks and in dips. Those at the Fermi level are averaged over about 0.1 eV, so beside a steep edge they take in its tail.", "The rest of the states lies in shells that aren't named, such as most elements' outer s, or in no orbital, as between the atoms. Most metals' empty p shells aren't projected on, so their neighbours' counts and shares take in part of that weight.", "The empty d shell of Sr is projected on for the shares, and not for the counts.", "The d shell of Sr is wide enough to take in part of the neighbours' states, so its weight at the Fermi level can be too high."], "values": {"filled_shells": {"Pd 4d": {"electrons_per_atom": 9.4, "centre_eV": -3.21, "lower_mark_eV": -4.0, "upper_mark_eV": -2.4}, "Ga 4s": {"electrons_per_atom": 1.5, "centre_eV": -6.32, "lower_mark_eV": -7.4, "upper_mark_eV": -1.7}, "Ga 4p": {"electrons_per_atom": 2.4, "centre_eV": -2.16, "lower_mark_eV": -3.9, "upper_mark_eV": -0.3}}, "states_at_the_fermi_level_per_eV_per_atom": 0.61, "mean_states_per_eV_per_atom_in_ranges_from_the_fermi_level": {"−1.5 to 0 eV": 0.41, "−0.3 to 0 eV": 0.5, "0 to 0.3 eV": 0.69, "0 to 1.5 eV": 0.63}, "shares_at_the_fermi_level_percent": {"Ga 4p": 52, "Sr 4d": 24, "Pd 4d": 11, "Ga 4s": 3, "the rest": 10}, "states_at_the_fermi_level_per_eV_per_atom_of_its_element": {"Sr 4d": 0.44, "Pd 4d": 0.21, "Ga 4s": 0.051, "Ga 4p": 0.96}}, "structure": {"cell": {"a": 4.349, "c": 8.995}, "sites": [["Sr", "2a", 0, 0, 0], ["Pd", "2c", "1/3", "2/3", 0.25], ["Ga", "2d", "1/3", "2/3", 0.75]], "relaxed_in": "r²SCAN", "starting_structure": "a calculated one from the Alexandria database"}, "ground_state": {"method": "r²SCAN", "program": "our DFT code", "energy_above_hull_meV_per_atom": 35, "magnetic_order": "none"}, "notes_on_the_results": {"notes": ["Within 1.5 eV of the Fermi level the density of states, per eV and atom and averaged over about 0.1 eV, is highest (1.05) at +0.60 eV. It stays above half of that from −0.08 to +0.83 eV. Within 1.5 eV of the Fermi level it is lowest (0.29) at +1.00 eV.", "The remaining notes are on the crystal's structure and ground state.", "The crystal lies 35 meV per atom above another structure of this formula, one built by analogy with a form of LaNiGa, in space group P2_1/c."]}, "run_times": {"this_property": ["Our DFT code, r²SCAN single point with density of states, 2 runs (6 atoms, 400 k-points, 2,312-point k-mesh for the density of states): 39 to 43 s each on 4 vCPUs (Intel Xeon).", "Of these, the runs added for the analysis of the shells (methods run: r²SCAN) used 2.9 vCPU-minutes.", "Of these, the runs added for the analysis of the Fermi level (methods run: r²SCAN) used 2.6 vCPU-minutes.", "A calculation may also rest on runs that weren't added for it."]}}